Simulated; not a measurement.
{"formula": "K2YAcTe4", "space_group": "P2/m", "property": "refractive index and optical absorption", "method": {"name": "r²SCAN with spin–orbit coupling, by independent particles, with the shift that would give HSE06's gap without the coupling, and without excitons, local fields or phonons", "program": "dft", "known_error": "In our tests it missed 15 measured gaps of compounds of Tl, Pb or Bi by 0.4 eV on average, mostly too low, and eight refractive indices were 4% too high."}, "notes": ["Each transition is smeared by 0.1 eV, which limits how well an onset is placed.", "The onsets share the error of HSE06's gap. In our tests on 150 semiconductors to which it gave 1 to 4 eV, HSE06 missed the measured gap by 0.3 eV on average, and was up to about 1 eV too narrow in ionic ones.", "The remaining notes are on the crystal's structure and ground state.", "The gap in r²SCAN+rVV10 is typically 20 to 30% too narrow, by our tests.", "With spin–orbit coupling a gap in r²SCAN+rVV10 is usually too narrow, so it needn't be nearer the real one than the gap without."], "caution": "Some of these results are doubtful; see the notes after them.", "structure": {"cell": {"a": 8.061, "b": 4.641, "c": 8.542, "beta": 108.22}, "sites": [["K", "1a", 0, 0, 0], ["K", "1e", 0.5, 0.5, 0], ["Y", "1f", 0, 0.5, 0.5], ["Ac", "1g", 0.5, 0, 0.5], ["Te", "2m", 0.2226, 0, 0.7146], ["Te", "2n", 0.2417, 0.5, 0.2765]], "relaxed_in": "r²SCAN+rVV10", "starting_structure": "a calculated one from the Alexandria database"}, "values": {"refractive_index_at_long_wavelengths": 2.41, "electronic_permittivity": 5.82, "refractive_index_at_589_nm": 2.69, "refractive_index_at_589_nm_by_polarisation": {"perpendicular to the ab plane": 2.51, "along b": 2.76, "along a": 2.79}, "birefringence_at_long_wavelengths": 0.15, "birefringence_at_589_nm": 0.272, "abbe_number": null, "onset_of_direct_absorption_at_1_per_μm_eV": 2.5, "onset_above_band_gap_eV": 0.59, "onset_of_direct_absorption_at_10_per_μm_eV": 2.79, "direct_absorption_at_589_nm_per_μm": 0.015, "efficiency_of_an_ideal_solar_cell_0.5_μm_thick_by_direct_absorption_percent": 9.7}, "ground_state": {"method": "r²SCAN+rVV10", "program": "dft", "energy_above_hull_meV_per_atom": 18, "magnetic_order": "none"}, "notes_on_the_results": {"notes": ["Every transition is moved up by 0.33 eV, which without the coupling would make the least direct gap 2.21 eV, as in HSE06. The coupling narrows r²SCAN's least direct gap by 0.27 eV, to 1.61 eV, which the shift makes 1.94 eV. It narrows r²SCAN's band gap by 0.28 eV, and the same change turns the 2.19 eV in HSE06 into 1.91 eV.", "Direct absorption that is under 1 per μm, but can still matter in a thick piece, begins at the least direct gap of 1.94 eV.", "Some polarisation reaches 1 per μm at 2.48 eV, and at 2.59 eV all of them do, a spread of 0.11 eV. The first polarisation lies at 14° from a and the last nearly perpendicular to the ab plane, 81° apart.", "Up to 9 eV, the mean ε₂, smoothed by 0.1 eV, has peaks of 6.1 at 3.2 eV and 8.4 at 5.9 eV.", "Light of 589 nm lies above the direct gap, so the index there is the real part of a complex one, which we haven't tested and which can change fast with the wavelength. The mean index rises by 0.3992 from 656 to 486 nm, for an Abbe number of 4.2, which doesn't count, since the crystal absorbs at or near those wavelengths.", "Sunlight (AM1.5G) offers 16.7 mA/cm² above the band gap of 1.91 eV, of which a film 500 nm thick on a mirror, with no reflection at its front, absorbs 6.7. With only the radiative loss of a perfect absorber with that gap, a film's efficiency would be 9.7%.", "Without the coupling, by the same functional and shift, absorption would reach 1 per μm at 2.70 eV, which is 0.51 eV above its band gap of 2.19 eV; the spread between polarisations would be 0.18 eV; the index at 589 nm would be 2.66; a film's efficiency would be 7.4%."]}, "run_times": {"this_property": ["r²SCAN single point, 2 runs (8 atoms): 16 s (32 k-points) and 39 s (140 k-points) on 4 vCPUs (Intel Xeon).", "r²SCAN single point with band energies, 2 runs (8 atoms, 32 k-points): 23 s (bands at 19 k-points) and 48 s (bands at 88 k-points) on 4 vCPUs (Intel Xeon).", "HSE06 single point with band energies (8 atoms, 45 k-points, bands at 6 k-points): 14 s on 32 vCPUs (Intel Xeon).", "r²SCAN+SOC single point with band energies (8 atoms, 32 k-points, with a search for the band edges over many further k-points): 6.1 min on 16 vCPUs (Intel Xeon).", "r²SCAN+SOC single point with independent-particle optics (8 atoms, 48 k-points, 1,296-point k-mesh for the optics, 138 empty bands): 38 min on 32 vCPUs (Intel Xeon).", "r²SCAN single point with independent-particle optics (8 atoms, 48 k-points, 1,296-point k-mesh for the optics, 69 empty bands): 4.8 min on 16 vCPUs (Intel Xeon).", "r²SCAN single point with independent-particle optics (8 atoms, 54 k-points, 69 empty bands, k·p interpolation between the k-points): 15 min on 4 vCPUs (Intel Xeon).", "Together these used 24 vCPU-hours."]}}